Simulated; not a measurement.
{"formula": "Ti3Ta2Nb2", "space_group": "C2/m", "property": "electric field gradients and quadrupole couplings", "method": {"name": "r²SCAN", "program": "dft", "known_error": "In our tests on 74 crystals, none a known magnet or with a U, 83 quadrupole couplings lay typically 10% from the measured ones, but small ones can be far off, and in four salts with nearly degenerate d orbitals Fe's Mössbauer splittings were mostly 1.6 to 3 times too large."}, "notes": ["The gradients are for atoms at rest. Vzz is the tensor's principal value of largest size. A coupling is the size of eQVzz/h, for the isotope's tabulated quadrupole moment Q (Stone, IAEA, INDC(NDS)-0833, 2021). A site's number counts its element's sites in the structure's order.", "Spin–orbit coupling is left out, which can move the gradients at and beside Ta. In our tests it moved some heavy elements' by next to nothing, and Bi's in Bi₂Se₃ by over half.", "The gradients are those of the magnetic state, whose order, uneven filling of the orbitals or slight distortion can give a site a gradient or an asymmetry that the structure's symmetry forbids. Where it makes a site's atoms differ, the largest is given. An NQR line leaves out the hyperfine field of that order, which would split it.", "The remaining notes are on the crystal's structure and ground state.", "r²SCAN can give a metal moments that are too large, or that the real one lacks, and can choose the wrong order."], "caution": "Some of these results are doubtful; see the notes after them.", "values": {"sites": {"Ti1": {"Vzz_1e21_V_per_m2": 1.82, "asymmetry": 0.53, "isotope": "49Ti", "quadrupole_coupling_size_MHz": 10.8, "highest_NQR_line_MHz": 2.26}, "Ti2": {"Vzz_1e21_V_per_m2": 0.43, "asymmetry": 0.94, "isotope": "49Ti", "quadrupole_coupling_size_MHz": 2.55, "highest_NQR_line_MHz": 0.494}, "Ta": {"Vzz_1e21_V_per_m2": 5.47, "asymmetry": 0.27, "isotope": "181Ta", "quadrupole_coupling_size_MHz": 419, "highest_NQR_line_MHz": 89.1}, "Nb": {"Vzz_1e21_V_per_m2": 3.12, "asymmetry": 0.5, "Vzz_axis": "along its bonds to Nb and Ta", "isotope": "93Nb", "quadrupole_coupling_size_MHz": 24.1, "highest_NQR_line_MHz": 3.94}}}, "structure": {"cell": {"a": 10.304, "b": 3.302, "c": 7.4, "beta": 98.82}, "sites": [["Ti", "2a", 0, 0, 0], ["Ti", "4i", 0.2838, 0, 0.8558], ["Ta", "4i", 0.4348, 0, 0.2886], ["Nb", "4i", 0.1463, 0, 0.4318]], "relaxed_in": "r²SCAN", "starting_structure": "a calculated one from the Alexandria database"}, "ground_state": {"method": "r²SCAN", "program": "dft", "energy_above_hull_meV_per_atom": 55, "magnetic_order": "antiferromagnetic"}, "notes_on_the_results": {"notes": ["By Löwdin's projections, Nb's d orbitals hold 4.53 electrons, and dxy + dx²−y² − (dxz + dyz)/2 − dz² is −0.08, with z along the axis of Vzz. These counts move charge from anions to cations, so they compare only between sites with like neighbours, and to about 0.03 electron. A positive imbalance makes Vzz more positive, but uneven p orbitals, which aren't counted, often outweigh it.", "At Ti1, Ti2 and Ta, a coarser mesh of k-points may change the gradient by up to a quarter, or by 0.04 × 10²¹ V/m² where it is small.", "Where the asymmetry is near 1, Vzz's sign and axis say little.", "The remaining notes are on the crystal's structure and ground state.", "In its magnetic order, a distortion strains the crystal by up to 1.3%, which is averaged out in the structure that is given."]}, "run_times": {"this_property": ["r²SCAN single point with electric field gradients, 2 runs (14 atoms, spin-polarised): 60 s (378 k-points) and 2.1 min (840 k-points) on 16 vCPUs (AMD EPYC).", "r²SCAN single point (14 atoms, 432 k-points, spin-polarised): 1.7 min on 16 vCPUs (AMD EPYC).", "Together these used 78 vCPU-minutes."]}}